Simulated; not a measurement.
{"formula": "Ba4Ga2O7", "space_group": "P2_1/c", "property": "point defect", "of": {"defect": "Ba vacancy", "site": ["Ba", "4e", 0.2503, 0.5452, 0.7945]}, "method": {"name": "HSE06 supercell at one k-point, with the atoms held where r²SCAN left them after a search in PBEsol, and corrected for its size", "program": "VASP 6.6.1, with our DFT code for the band gap and the permittivities, and pydefect 0.10.1 for the correction", "known_error": "This sort of defect wasn't checked systematically, but donors' levels deeper than 0.1 eV were 0.3 eV from measured ones on average, and anion vacancies' 0.5 eV; it binds localised holes less deeply than our study in r²SCAN, by up to 2 eV in the widest gaps."}, "notes": ["Charges from +2 to −2 were calculated, in a supercell of 156 atoms whose images lie 12.9 Å apart. There, at one mean-value k-point, away from Γ, VASP relaxed 48 defect structures with PBEsol, and then, with r²SCAN, the best at each charge that the defect held. A relaxation stops, often at its first step in the second functional, once it is predicted to gain under 4 meV more in the first or 8 meV in the second, and that gain is counted. One that runs out of steps may have up to 50 meV left. The size correction (after Kumagai and Oba) uses a static permittivity taken as 22 to 23 by axis. In our DFT code's perturbation theory with r²SCAN a polar vibration is too near zero in frequency to fix the permittivity, and that vibration is taken as real and very soft. Of three sites it is on the one that is lowest at a charge of −2, by 0.05 and 0.13 eV in PBEsol. Its other charges were started only there, and on another site its levels may differ. Of the six sites that Ba has, only three were calculated.", "At a charge of 0 or above, the vacancy's holes can bond the anions around it in many ways. So further starting structures brought those anions together, or moved one towards the empty site. The most promising new structures, if any, were also relaxed in r²SCAN, and count where it finds them clearly lower. A still lower one isn't ruled out.", "Only the nearest neighbours are listed, so longer bonds may be left out.", "The remaining notes are on the crystal's structure and ground state.", "The gap in r²SCAN is typically 20 to 30% too narrow, by our tests."], "caution": "Some of these results are doubtful; see the notes after them.", "structure": {"cell": {"a": 17.72, "b": 10.683, "c": 7.293, "beta": 98.77}, "sites": [["Ba", "4e", 0.0773, 0.0841, 0.6754], ["Ba", "4e", 0.0964, 0.7144, 0.5066], ["Ba", "4e", 0.2452, 0.2142, 0.9566], ["Ba", "4e", 0.2503, 0.5452, 0.7945], ["Ba", "4e", 0.4043, 0.7365, 0.5486], ["Ba", "4e", 0.4194, 0.1044, 0.6696], ["Ga", "4e", 0.0661, 0.0737, 0.2036], ["Ga", "4e", 0.2652, 0.5599, 0.299], ["Ga", "4e", 0.4106, 0.071, 0.187], ["O", "2a", 0, 0, 0], ["O", "4e", 0.0064, 0.6559, 0.1816], ["O", "4e", 0.1001, 0.5682, 0.8381], ["O", "4e", 0.1418, 0.1848, 0.1793], ["O", "4e", 0.1827, 0.5344, 0.4186], ["O", "4e", 0.2609, 0.0613, 0.6176], ["O", "4e", 0.2842, 0.7196, 0.2319], ["O", "4e", 0.3445, 0.1773, 0.2837], ["O", "4e", 0.3524, 0.0023, 0.9682], ["O", "4e", 0.4254, 0.5638, 0.8481], ["O", "4e", 0.4946, 0.1603, 0.1497]], "relaxed_in": "r²SCAN", "starting_structure": "a measured one from the Crystallography Open Database"}, "values": {"host_band_gap_eV": 5.04, "stable_charges": null, "transition_levels": [{"charges": "+2/+1", "above_valence_band_eV": 0.35, "below_conduction_band_eV": 4.69}, {"charges": "+1/0", "above_valence_band_eV": null, "below_conduction_band_eV": null}, {"charges": "0/-2", "above_valence_band_eV": null, "below_conduction_band_eV": null}]}, "ground_state": {"method": "r²SCAN", "program": "our DFT code", "energy_above_hull_meV_per_atom": 0, "magnetic_order": "none"}, "notes_on_the_results": {"notes": ["VASP then ran HSE06 on five of the defect's structures and on the perfect cell, with the atoms held. Those are the states that were stable in r²SCAN or might become so, and the hybrid hasn't tested any other charge. The valence-band top is the perfect cell's highest level, moved by r²SCAN's step from its k-point to the true top, and the gap of 5.0 eV is HSE06's by our DFT code.", "The study in r²SCAN has these doubts. The closed shell at a charge of 0 came out unstable beside a stable open one, from whose structure it wasn't started. So a lower form or spin of it may have been missed, and its energy and levels aren't settled. By this method a hole also traps itself in the perfect crystal, by 0.75 eV, so no more than the rest of its depth binds it to the defect. The hybrid ran only on its structures, so a level beside a charge of 0 isn't settled here either.", "As the Fermi level rises through the gap, the defect's charge seems to go from +2 to +1, then 0, then −2. (+2/+1) lies 0.35 eV above the valence-band top and 4.69 eV below the conduction-band bottom. (+1/0) isn't settled, and came out 1.01 eV above the valence-band top and 4.04 eV below the conduction-band bottom. (0/−2) isn't settled, and came out 1.05 eV above the valence-band top and 4.00 eV below the conduction-band bottom. It takes more than one electron at once, but there the charge −1 lies 0.08 eV higher, so near that a negative U isn't shown.", "Counting from the valence-band top, the study from r²SCAN's energies, in the same gap, has (+2/+1) at 0.18 eV; (+1/−1) unsettled at 0.72 eV; (−1/−2) at 1.38 eV. That study's energy at a charge of −1 isn't plain r²SCAN's, whose self-interaction tends to spread a carrier. The trapped hole's energy is taken from its orbital, as calculated in the same structure without that carrier. Not all of that study's levels are settled.", "At a charge of −2, its 7 nearest O (at first 2.60 to 3.15 Å away) move by up to 0.3 Å outwards. At a charge of 0, one O atom nearby moves 2.7 Å, into the empty site, and then has 1 O at 1.51 Å, while one other O atom moves 2.6 Å towards the site. At a charge of +1, with one unpaired electron and 92% of the atoms' spin on two O, one O atom nearby moves 2.8 Å, into the empty site, and then has 1 O at 1.35 Å, while one other O atom moves 2.7 Å towards the site. At a charge of +2, one O atom nearby moves 1.6 Å, and then has 1 O at 1.52 Å, while 2 other O atoms move 0.9 to 1.5 Å, and 4 atoms have between them formed 2 O–O bonds of 1.51 Å.", "At a charge of +1, HSE06 leaves a force of 1.4 eV/Å, net of any in the perfect cell, on an atom, so that state might gain up to some tenths of an eV by relaxing. With self-interaction taken out, the study in r²SCAN traps a hole 1.38 eV from the valence-band top, at a charge of −1. Methods can differ by half an eV or more on such a carrier, even on one structure.", "In the study in r²SCAN, the last hole at a charge of +2 is bound hardly more deeply, if at all, than one that traps itself in the perfect crystal, which gains 0.75 eV with its self-interaction avoided. So it may belong or pass to the host, and that charge may not be stable. HSE06 often makes so wide a gap too narrow, by a few tenths of an eV or, in the widest, by over 2 eV, so levels may lie further from one edge or both than is given, and one just inside the true gap may be missed."]}, "run_times": {"this_property": ["Our DFT code, r²SCAN single point (78 atoms, 12 k-points): 63 s on 4 vCPUs (Intel Xeon 6975P-C).", "Our DFT code, HSE06 single point with band energies (78 atoms, 4 k-points, bands at 1 k-point): 11 min on 32 vCPUs (AMD EPYC).", "Our DFT code, r²SCAN single point with band energies (78 atoms, 16 k-points, bands at 4 k-points): 1.9 min on 16 vCPUs (Intel Xeon).", "Our DFT code, r²SCAN DFPT Γ-point phonons, permittivity and Born charges with their ground state (78 atoms, 12 k-points, further k-points of its own for the field's response): 18 min on 16 vCPUs (AMD EPYC).", "pydefect, finite-size charge corrections, 52 runs: 2 to 12 s each on 4 vCPUs, summing to 2.8 min.", "Its runs, timed or not, include those on the perfect crystal, and the semilocal search for the defect's structures."]}}